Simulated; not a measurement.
{"conductor": "Ir (fcc)", "boundary": "Σ3 (111)[1-10] symmetric tilt boundary (the coherent twin)", "disorientation_deg": 60.0, "guest": "Ru", "series": ["The resistance that guests add to the Σ3 (111)[1-10] symmetric tilt boundary of Ir (fcc)", "The resistance that Ru adds to conductors' grain boundaries"], "method": "Landauer transmission at zero bias between two semi-infinite perfect crystals, from plane-wave PAW DFT in our DFT code, in r²SCAN, PBEsol, LAK (the meta-GGA of Lebeda, Aschebrock and Kümmel) and PBEsol+SOC (with spin–orbit coupling), all on one structure. The junction's potential comes from a slab of 69 atoms, with about 15 Å or more of each crystal, k-points that span 38 Å or more, a Gaussian smearing of 0.1 eV and no search for lower electronic states. Each crystal's potential comes from a bulk run of its own. The plane waves fade out smoothly around 570 eV in r²SCAN, 360 eV in PBEsol, 570 eV in LAK and 360 eV in PBEsol+SOC. The conductance per area, G, is averaged over the electrons' energies at 300 K, with the atoms at rest, and is summed over 1,520 inequivalent k-points in r²SCAN, which the program refined. With G₁ and G₂ the perfect crystals' ballistic conductances, the specific resistance is 1/G − (1/G₁ + 1/G₂)/2, a formula that takes the arriving electrons' directions to be randomised. 1 fΩ m² is 10⁻¹⁵ Ω m². Those sizes and methods are of the cell with 5.21 guests per nm². The clean boundary has the same cutoffs, in its own repeat.", "structure_found_by": "The clean boundary is flat, ordered and at 0 K. 3,887 trials on interatomic potentials, ranked by the learned potential PET-MAD, proposed its forms. r²SCAN relaxed the best in a periodic bicrystal, whose boundaries are about 13 Å apart, and this is the lowest that ended soundly, or the simplest that ties with it. It was then set between two perfect crystals at r²SCAN's lattice, which were held at the offset of that bicrystal's grains, and r²SCAN relaxed the 20 Å between them again, in a slab with about 7 Å or more of each. At 1.3 guests per nm², a learned potential proposed the guest's sites, r²SCAN relaxed 2 of them, and the lowest sound one was taken. Each denser cell starts from that site in a smaller repeat, with no new search, so it needn't be the lowest form at its coverage, and whether it would form wasn't calculated. Every cell was relaxed as a bicrystal with guests at one of its two boundaries, whose grains could part and slide, and then between perfect crystals as the clean one was. The guests are an ordered array, and not a random one. The dilute guest had no moment over 0.1 μB, so no cell has spin.", "tests": "On 15 ordered grain boundaries in 11 conductors, 25 Å of each crystal in the slab changed the resistance by at most 0.5%. Relaxing a region about 10 Å thicker around each of those boundaries changed its resistance by at most 2%. As a second code, SIESTA with TBtrans repeated 200 of our smaller ordered boundaries in PBEsol, on the same structures and by the same formula. Of those, 95 had a guest, and 183 were drawn at random. It gave no result on 2 more. Our DFT code's whole resistance differed from SIESTA's by a median 1.3%, and by at most 20%. In seven null tests, in which the guest was the host's own atom in a shaken supercell, the resistance came within 1.5% of the clean boundary's, and our margin for a real change is twice that. Without the refined run, what the guests add in the main method moved by a median 0.2% of the clean boundary's resistance, and by at most 3%, in 51 cells of 19 cases. A null test at copper's coherent twin was then 3.6% off, so without that run the margin is 7% at a boundary that reflects under a tenth.", "lab_check": "We found no usable measurement of what a known amount of an impurity adds to a boundary's resistance. On elemental metals' clean boundaries this method missed its lab check, as in earlier studies, since real polycrystals resisted up to several times as much.", "the_dilute_site": {"about": "In r²SCAN, PBEsol and RPBE, on r²SCAN's structures, scaled to each method's lattice, at a fixed length and at 0 K. A negative energy favours the boundary over the guest's lowest site in the bulk. In 20 tests, twice the area moved such an energy by about 0.04 eV on average (3 to 6% of the mean size), and by 0.2 eV at most. The lab check above isn't of these energies.", "sort": "in place of Ir", "distance_from_the_boundary's_plane_A": 0.0, "segregation_energy_eV": {"r²SCAN": -0.04, "PBEsol": -0.04, "RPBE": -0.03}}, "by_coverage": [{"guests_per_nm2": 1.3, "guests'_spacing_along_their_rows_and_between_those_A": [9.4, 8.2], "doubts": ["Some of these results are doubtful; see the notes after them."], "results": {"r²SCAN": {"specific_resistance_fOhm_m2": 0.102, "conductance_per_fOhm_m2": 1.589, "perfect_crystal's_ballistic_conductance_per_fOhm_m2": 1.9, "percent_of_channels_reflected": 16.2, "program's_estimate_of_the_k_sum's_error_in_the_conductance_percent": 0.6}, "PBEsol": {"specific_resistance_fOhm_m2": 0.1, "conductance_per_fOhm_m2": 1.607, "perfect_crystal's_ballistic_conductance_per_fOhm_m2": 1.91, "percent_of_channels_reflected": 16.1, "program's_estimate_of_the_k_sum's_error_in_the_conductance_percent": 0.4}, "LAK": {"specific_resistance_fOhm_m2": 0.103, "conductance_per_fOhm_m2": 1.559, "perfect_crystal's_ballistic_conductance_per_fOhm_m2": 1.86, "percent_of_channels_reflected": 16.1, "program's_estimate_of_the_k_sum's_error_in_the_conductance_percent": 0.3}, "PBEsol+SOC": {"specific_resistance_fOhm_m2": 0.143, "conductance_per_fOhm_m2": 1.439, "perfect_crystal's_ballistic_conductance_per_fOhm_m2": 1.81, "percent_of_channels_reflected": 20.6, "program's_estimate_of_the_k_sum's_error_in_the_conductance_percent": 0.7}}, "clean_boundary's_specific_resistance_fOhm_m2": {"r²SCAN": 0.0979, "PBEsol": 0.0965, "LAK": 0.0996, "PBEsol+SOC": 0.138}, "added_resistance_fOhm_m2": {"r²SCAN": 0.004, "PBEsol": 0.0035, "LAK": 0.0037, "PBEsol+SOC": 0.006}, "added_as_percent_of_the_clean": {"r²SCAN": 4, "PBEsol": 4, "LAK": 4, "PBEsol+SOC": 4}, "agreement": "All 4 methods with a value have it raise the resistance, by 4%.", "in_r²SCAN": {"guest's_neighbours_within_1.25_times_its_shortest_bonds_A": {"Ir": [2.71, 2.71, 2.71, 2.71, 2.71, 2.71, 2.71, 2.71, 2.71, 2.71, 2.71, 2.71]}, "widening_over_the_clean_boundary_A": -0.01, "grains'_slide_from_the_start_A": 0.0, "largest_change_in_a_distance_under_3.5_A_from_the_start_A": 0.0, "guest's_Bader_charge_e": 0.36}, "notes_on_the_results": {"doubts": ["In r²SCAN and PBEsol and LAK and PBEsol+SOC this cell or the clean one lacks the second, refined self-consistent run, so their difference is less sure."]}}, {"guests_per_nm2": 3.12, "guests'_spacing_along_their_rows_and_between_those_A": [4.7, 6.8], "doubts": ["Some of these results are doubtful; see the notes after them."], "results": {"r²SCAN": {"specific_resistance_fOhm_m2": 0.117, "conductance_per_fOhm_m2": 1.549, "perfect_crystal's_ballistic_conductance_per_fOhm_m2": 1.89, "percent_of_channels_reflected": 18.2, "program's_estimate_of_the_k_sum's_error_in_the_conductance_percent": 0.6}, "PBEsol": {"specific_resistance_fOhm_m2": 0.116, "conductance_per_fOhm_m2": 1.568, "perfect_crystal's_ballistic_conductance_per_fOhm_m2": 1.91, "percent_of_channels_reflected": 18.1, "program's_estimate_of_the_k_sum's_error_in_the_conductance_percent": 0.5}, "LAK": {"specific_resistance_fOhm_m2": 0.12, "conductance_per_fOhm_m2": 1.521, "perfect_crystal's_ballistic_conductance_per_fOhm_m2": 1.86, "percent_of_channels_reflected": 18.2, "program's_estimate_of_the_k_sum's_error_in_the_conductance_percent": 0.6}, "PBEsol+SOC": {"specific_resistance_fOhm_m2": 0.159, "conductance_per_fOhm_m2": 1.408, "perfect_crystal's_ballistic_conductance_per_fOhm_m2": 1.82, "percent_of_channels_reflected": 22.4, "program's_estimate_of_the_k_sum's_error_in_the_conductance_percent": 0.6}}, "clean_boundary's_specific_resistance_fOhm_m2": {"r²SCAN": 0.0979, "PBEsol": 0.0965, "LAK": 0.0996, "PBEsol+SOC": 0.138}, "added_resistance_fOhm_m2": {"r²SCAN": 0.0196, "PBEsol": 0.0191, "LAK": 0.0203, "PBEsol+SOC": 0.022}, "added_as_percent_of_the_clean": {"r²SCAN": 20, "PBEsol": 20, "LAK": 20, "PBEsol+SOC": 16}, "agreement": "All 4 methods with a value have it raise the resistance, by 16% to 20%.", "in_r²SCAN": {"guest's_neighbours_within_1.25_times_its_shortest_bonds_A": {"Ir": [2.71, 2.71, 2.71, 2.71, 2.71, 2.71, 2.71, 2.71, 2.71, 2.71, 2.72, 2.72]}, "widening_over_the_clean_boundary_A": -0.02, "grains'_slide_from_the_start_A": 0.0, "largest_change_in_a_distance_under_3.5_A_from_the_start_A": 0.06, "guest's_Bader_charge_e": 0.35}, "notes_on_the_results": {"doubts": ["In r²SCAN and PBEsol and LAK and PBEsol+SOC this cell or the clean one lacks the second, refined self-consistent run, so their difference is less sure."]}}, {"guests_per_nm2": 5.21, "guests'_spacing_along_their_rows_and_between_those_A": [4.7, 4.1], "doubts": ["Some of these results are doubtful; see the notes after them."], "results": {"r²SCAN": {"specific_resistance_fOhm_m2": 0.134, "conductance_per_fOhm_m2": 1.51, "perfect_crystal's_ballistic_conductance_per_fOhm_m2": 1.89, "percent_of_channels_reflected": 20.3, "program's_estimate_of_the_k_sum's_error_in_the_conductance_percent": 0.6}, "PBEsol": {"specific_resistance_fOhm_m2": 0.132, "conductance_per_fOhm_m2": 1.528, "perfect_crystal's_ballistic_conductance_per_fOhm_m2": 1.92, "percent_of_channels_reflected": 20.2, "program's_estimate_of_the_k_sum's_error_in_the_conductance_percent": 0.4}, "LAK": {"specific_resistance_fOhm_m2": 0.136, "conductance_per_fOhm_m2": 1.483, "perfect_crystal's_ballistic_conductance_per_fOhm_m2": 1.86, "percent_of_channels_reflected": 20.2, "program's_estimate_of_the_k_sum's_error_in_the_conductance_percent": 0.8}, "PBEsol+SOC": {"specific_resistance_fOhm_m2": 0.172, "conductance_per_fOhm_m2": 1.382, "perfect_crystal's_ballistic_conductance_per_fOhm_m2": 1.81, "percent_of_channels_reflected": 23.8, "program's_estimate_of_the_k_sum's_error_in_the_conductance_percent": 0.6}}, "clean_boundary's_specific_resistance_fOhm_m2": {"r²SCAN": 0.0979, "PBEsol": 0.0965, "LAK": 0.0996, "PBEsol+SOC": 0.138}, "added_resistance_fOhm_m2": {"r²SCAN": 0.0365, "PBEsol": 0.036, "LAK": 0.0368, "PBEsol+SOC": 0.035}, "added_as_percent_of_the_clean": {"r²SCAN": 37, "PBEsol": 37, "LAK": 37, "PBEsol+SOC": 25}, "agreement": "All 4 methods with a value have it raise the resistance, by 25% to 37%.", "in_r²SCAN": {"guest's_neighbours_within_1.25_times_its_shortest_bonds_A": {"Ir": [2.7, 2.7, 2.7, 2.7, 2.7, 2.7, 2.72, 2.72, 2.72, 2.72, 2.72, 2.72]}, "widening_over_the_clean_boundary_A": -0.03, "grains'_slide_from_the_start_A": 0.0, "largest_change_in_a_distance_under_3.5_A_from_the_start_A": 0.04, "guest's_Bader_charge_e": 0.35}, "notes_on_the_results": {"doubts": ["In r²SCAN and PBEsol and LAK and PBEsol+SOC this cell or the clean one lacks the second, refined self-consistent run, so their difference is less sure."]}}], "the_boundary": {"about": "In r²SCAN, for the clean boundary in the periodic bicrystal. A bond joins atoms within 3.28 Å. An atom is disturbed if its neighbours lie, as a root mean square, over a tenth of the shortest bond from their places in either grain. So small an energy is sensitive to the k-points. ", "lattice_constants_A": [3.845, 3.845, 3.845], "energy_J_m2": 0.236, "excess_volume_A3_per_A2": 0.0, "repeat's_area_A2": 6.4, "the_boundary's_plane_is": "a mirror", "disturbed_atoms_per_nm2": 15.6, "net_bonds_missing_per_nm2": 0.0, "shortest_distances_A": {"bicrystal": {"Ir–Ir": 2.71}, "bulk": {"Ir–Ir": 2.72}}}, "structure_at_5.21_guests_per_nm2": {"guest's_place_among_the_atoms_between_counted_from_0": 14, "repeat_in_the_plane_A": [[4.0782, -2.3546, 0.0], [4.0782, 2.3546, 0.0]], "lower_crystal": {"fills_the_heights_below_A": 3.33, "vectors_A": [[1.3594, -2.3546, 0.0], [2.7188, 0.0, 0.0], [1.3594, -0.7849, 2.2199]], "atoms_A": [["Ir", 0.68, 1.179, 6.66]]}, "atoms_between_A": [["Ir", 3.399, -0.391, 4.441], ["Ir", 6.118, -0.391, 4.441], ["Ir", 0.68, -0.391, 4.441], ["Ir", 4.758, -1.176, 6.66], ["Ir", 3.399, 1.178, 6.662], ["Ir", 2.04, -1.176, 6.661], ["Ir", 2.037, 0.395, 8.883], ["Ir", 4.758, 0.391, 8.883], ["Ir", 3.401, -1.959, 8.883], ["Ir", 6.111, -0.395, 11.101], ["Ir", 0.68, -0.383, 11.101], ["Ir", 3.405, -0.395, 11.101], ["Ir", 3.399, 1.179, 13.306], ["Ir", 2.039, -1.176, 13.306], ["Ru", 4.758, -1.176, 13.306], ["Ir", 6.111, -0.395, 15.51], ["Ir", 0.68, -0.383, 15.51], ["Ir", 3.405, -0.395, 15.51], ["Ir", 2.037, 0.395, 17.729], ["Ir", 4.758, 0.391, 17.729], ["Ir", 3.401, -1.959, 17.729], ["Ir", 3.399, 1.179, 19.951], ["Ir", 2.039, -1.176, 19.95], ["Ir", 4.758, -1.176, 19.952], ["Ir", 3.399, -0.391, 22.171], ["Ir", 0.68, -0.391, 22.171], ["Ir", 6.117, -0.391, 22.171]], "upper_crystal": {"fills_the_heights_above_A": 23.282, "vectors_A": [[-1.3594, 2.3546, 0.0], [-2.7188, 0.0, 0.0], [-1.3594, 0.7849, 2.2199]], "atoms_A": [["Ir", 0.68, 1.179, 19.952]]}}, "notes_on_the_results": {"doubts": ["In r²SCAN the guest hardly binds to this boundary, if at all, so it wouldn't gather there. Its site lies 0.0 Å from the plane."]}, "run_times": ["r²SCAN relaxation between two leads, in our DFT code, 2 runs (15 to 45 atoms): 10 to 172 s each on 16 vCPUs (AMD EPYC, AMD EPYC 9755).", "r²SCAN relaxation of a bicrystal and its third vector, in our DFT code, 2 runs (144 atoms): 71 to 190 s each on 32 vCPUs (AMD EPYC, AMD EPYC 9755).", "r²SCAN relaxation between two leads, in our DFT code, 2 runs (75 to 180 atoms): 19 to 36 s each on one H100.", "r²SCAN transmission in our DFT code (276 atoms): 760 s on one H100.", "PBEsol transmission in our DFT code, 2 runs (115 to 276 atoms): 208 to 686 s each on one H100.", "LAK transmission in our DFT code (276 atoms): 1,137 s on one H100.", "PBEsol+SOC transmission in our DFT code, 4 runs (23 to 276 atoms): 28 to 3,635 s each on one H100.", "r²SCAN transmission in our DFT code, 2 runs (23 to 69 atoms): 168 to 2,402 s each on 16 vCPUs (AMD EPYC 9755, Intel Xeon 6975P-C).", "PBEsol transmission in our DFT code, 2 runs (23 to 69 atoms): 114 to 2,203 s each on 16 vCPUs (AMD EPYC 9755, Intel Xeon 6975P-C).", "LAK transmission in our DFT code, 2 runs (23 to 69 atoms): 182 to 1,192 s each on 16 vCPUs (AMD EPYC, Intel Xeon 6975P-C).", "r²SCAN relaxation of a bicrystal and its third vector, in our DFT code, 4 runs (36 to 60 atoms): 13 to 175 s each on 16 vCPUs (AMD EPYC 9755, Intel Xeon, Intel Xeon 6975P-C).", "r²SCAN transmission in our DFT code (115 atoms): 2,913 s on 32 vCPUs (AMD EPYC).", "LAK transmission in our DFT code (115 atoms): 3,511 s on 32 vCPUs (Intel Xeon)."]}